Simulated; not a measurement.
{"formula": "YCo2NiB", "space_group": "P4/mmm", "property": "altermagnetism and spin splitting", "method": {"name": "r²SCAN", "program": "dft", "known_error": "Its classing of a given order agreed with a second analysis for all 137 antiferromagnets in our tests, so it is as sure as the calculated order and structure."}, "notes": ["In the calculated order, spins are opposed in half of the Co–Co pairs at 2.82 Å and in all at 3.98 Å. The real crystal's pattern can be another.", "The remaining notes are on the crystal's structure and ground state.", "r²SCAN puts the magnetic metals Cr, Fe and Co too low in energy beside many of their compounds, so one that has been made can seem unstable, most of all where that element is among its competing phases.", "r²SCAN can give a metal moments that are too large, or that the real one lacks, and can choose the wrong order."], "caution": "Some of these results are doubtful; see the notes after them.", "values": {"is_altermagnet": false, "largest_spin_moment_within_a_sphere_μB": 1.21, "best_other_order_less_best_altermagnet_meV_per_magnetic_atom": -0.2}, "structure": {"cell": {"a": 3.982, "c": 3.974}, "sites": [["Y", "1a", 0, 0, 0], ["Co", "2e", 0, 0.5, 0.5], ["Ni", "1c", 0.5, 0.5, 0], ["B", "1d", 0.5, 0.5, 0.5]], "relaxed_in": "r²SCAN", "starting_structure": "a calculated one from the Alexandria database"}, "ground_state": {"method": "r²SCAN", "program": "dft", "energy_above_hull_meV_per_atom": 117, "magnetic_order": "antiferromagnetic"}, "notes_on_the_results": {"notes": ["It isn't an altermagnet, since a translation takes one spin's atoms to the other's, which makes the two spins' bands the same at every k-point. Of the orders that were searched, the best altermagnet lies within 4 meV per Co of it, which is too close to rank. That compares the best order of each sort on the structure and k-points of the search's rougher runs, and so leaves out what each gains by relaxing.", "The remaining notes are on the crystal's structure and ground state.", "In its magnetic order, a distortion strains the crystal by up to 1.6%, which is averaged out in the structure that is given."]}}